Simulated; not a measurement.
{"formula": "Ba3Ag4Al4", "space_group": "I-43m", "property": "orbital make-up of the electronic states", "method": {"name": "r²SCAN, with Löwdin's projections of the states", "program": "our DFT code", "known_error": "In our tests on 61 crystals, our DFT code and VASP agreed within 0.05 eV on a centre and 1 point on a share nine times in ten, but another choice of orbitals often changes a share by 10 to 60% of itself, and typically moves a centre by 0.1 eV, or by 0.3 for an early metal's d and 0.7 for a metal's p."}, "notes": ["Our DFT code projects the states on free atoms' orbitals, made orthogonal by Löwdin's method, and our own script averages over energy, so counts and shares are approximate.", "A shell's centre is the mean energy of the middle 80% of its filled states, over all its element's atoms, and its marks are the means around their 10% and 90% points. Its count includes its share of the bonds, so a formally empty shell has one too.", "Energies are from the Fermi level, and states are counted down to −12 eV, or −17 for Ba 5p and Al 3p. A shell may have gaps between its marks, so its centre is a mean and needn't be a level. Weight in a distant band can pull a mark far out, and the centre too.", "Densities of states are of both spins, and are converged to about 5%, except beside narrow peaks and in dips. Those at the Fermi level are averaged over about 0.1 eV, so beside a steep edge they take in its tail.", "The rest of the states lies in shells that aren't named, such as most elements' outer s, or in no orbital, as between the atoms. Most metals' empty p shells aren't projected on, so their neighbours' counts and shares take in part of that weight.", "The empty d shell of Ba is projected on for the shares, and not for the counts.", "The d shell of Ba is wide enough to take in part of the neighbours' states, so its weight at the Fermi level can be too high.", "These states are calculated without spin–orbit coupling, which would split Ba 5p."], "caution": "The crystal's structure or ground state is in some doubt; see the notes after the results.", "values": {"filled_shells": {"Ba 5p": {"electrons_per_atom": 6.0, "centre_eV": -14.07, "lower_mark_eV": -14.3, "upper_mark_eV": -13.7}, "Ag 4d": {"electrons_per_atom": 9.8, "centre_eV": -5.32, "lower_mark_eV": -5.9, "upper_mark_eV": -4.8}, "Al 3p": {"electrons_per_atom": 2.8, "centre_eV": -2.52, "lower_mark_eV": -6.8, "upper_mark_eV": -0.2}}, "states_at_the_fermi_level_per_eV_per_atom": 0.99, "mean_states_per_eV_per_atom_in_ranges_from_the_fermi_level": {"−1.5 to 0 eV": 0.43, "−0.3 to 0 eV": 0.84, "0 to 0.3 eV": 0.64, "0 to 1.5 eV": 0.46}, "shares_at_the_fermi_level_percent": {"Ba 5d": 46, "Al 3p": 35, "Ag 4d": 3, "the rest": 17}, "states_at_the_fermi_level_per_eV_per_atom_of_its_element": {"Ba 5d": 1.66, "Ag 4d": 0.084, "Al 3p": 0.94}}, "structure": {"cell": {"a": 8.318}, "sites": [["Ba", "6b", 0, 0.5, 0.5], ["Ag", "8c", 0.1923, 0.1923, 0.1923], ["Al", "8c", 0.3757, 0.3757, 0.3757]], "relaxed_in": "r²SCAN", "starting_structure": "a calculated one from the Alexandria database"}, "ground_state": {"method": "r²SCAN", "program": "our DFT code", "energy_above_hull_meV_per_atom": 60, "magnetic_order": "ferromagnetic", "kind_of_order_is_decided_in_this_method": false}, "notes_on_the_results": {"notes": ["Within 1.5 eV of the Fermi level the density of states, per eV and atom and averaged over about 0.1 eV, is highest (1.02) at −0.05 eV. It stays above half of that from −0.28 to +0.18 eV. Within 1.5 eV of the Fermi level it is lowest (0.20) at −0.55 eV.", "The remaining notes are on the crystal's structure and ground state.", "Another structure of this formula, one built by analogy with a form of Ba₃Pt₄Al₄, in space group Cmcm, lies 46 meV per atom below the crystal.", "DFT often gives a metal weak moments that the real one lacks, so this one's may not be real."]}, "run_times": {"this_property": ["Our DFT code, r²SCAN single point with density of states, 4 runs (11 atoms, 11×11×11 k-mesh for the density of states, spin-polarised): from 44 s to 2.7 min (both of those: 9×9×9 k-mesh) on 16 vCPUs, summing to 6.1 min.", "Of these, the runs added for the analysis of the shells (methods run: r²SCAN) used 65 vCPU-minutes.", "Of these, the runs added for the analysis of the Fermi level (methods run: r²SCAN) used 33 vCPU-minutes.", "A calculation may also rest on runs that weren't added for it."]}}